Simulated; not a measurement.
{"formula": "Th8Tc3Te4S", "space_group": "R-3m", "property": "vacancy", "of": {"defect": "S vacancy", "charge": 0}, "method": {"name": "r²SCAN+rVV10 supercell, relaxed in a fixed cell", "program": "dft", "known_error": "In 25 pure metals the vacancy's energy was 0.3 eV from the measured one on average and up to 1.1 eV off; no alloy or metallic compound was checked, and of magnetic compounds only two oxides, whose O vacancies were 0.3 and 0.9 eV too high."}, "notes": ["It is in a supercell of 64 atoms that repeats every 12.3 Å.", "In the compound the chemical potential of S is at most its element's, and wherever it is lower, the vacancy costs less by as much.", "The values leave out spin–orbit coupling."], "values": {"formation_energy_with_its_atom_put_in_its_element_eV": 4.61, "the_same_with_no_atom_moved_eV": 4.71, "element_as": "orthorhombic S₈ (space group Fddd)", "change_of_net_moment_muB": 0.0}, "structure": {"cell": {"a": 8.404, "c": 22.747}, "sites": [["Th", "6c", 0, 0, 0.234], ["Th", "18h", 0.1581, 0.8419, 0.0992], ["Tc", "9d", 0.5, 0, 0.5], ["Te", "3a", 0, 0, 0], ["Te", "9e", 0.5, 0, 0], ["S", "3b", 0, 0, 0.5]], "relaxed_in": "r²SCAN+rVV10", "starting_structure": "a calculated one from the Alexandria database"}, "ground_state": {"method": "r²SCAN+rVV10", "program": "dft", "energy_above_hull_meV_per_atom": 17, "magnetic_order": "none"}, "notes_on_the_results": {"notes": ["Relaxing moves the nearest atoms: 6 Th by 0.07 Å inwards.", "A learned potential (PET-OMat) gave DFT its first guess, and found no other low minimum by pushing the atoms around this vacancy."]}, "run_times": {"this_property": ["The learned potential PET-OMat, relaxations of a supercell with a vacancy (63 atoms, 1 defect position): 44 s on 16 vCPUs (AMD EPYC).", "r²SCAN+rVV10 relaxation in a fixed cell, 2 runs (3×3×3 k-mesh, 5 steps): 45 s (63 atoms) and 48 s (64 atoms) on 16 vCPUs (AMD EPYC).", "r²SCAN+rVV10 single point, 5 runs: from 13 s (16 atoms, 432 k-points) to 3.6 min (63 atoms, 108 k-points) on 16 vCPUs, summing to 7.4 min.", "r²SCAN+rVV10 single point (16 atoms, 108 k-points): 68 s on 4 vCPUs (Intel Xeon).", "Together these used 2.7 vCPU-hours.", "Its runs, timed or not, include those on the perfect crystal, but not any shared ones behind its element's energy."]}}